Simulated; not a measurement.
{"formula": "CaCuP", "space_group": "P6_3/mmc", "property": "point defect", "of": {"defect": "O on P's site"}, "method": {"name": "HSE06 supercell at one k-point, with the atoms held where r²SCAN left them after a search in PBEsol, and corrected for its size", "program": "VASP 6.6.1, with our DFT code for the band gap and the permittivities, our DFT code for the step to the valence-band top, and pydefect 0.10.1 for the correction", "known_error": "Twenty donors' levels were 0.13 eV from measured ones on average, but the eight deeper than 0.1 eV were 0.3 off and the worst 1.2; those tests had no host whose gap r²SCAN closes. Any check of this hybrid's levels against measurement, here or in the notes, used r²SCAN's step from the supercell's highest filled level to the valence-band top. None was repeated with the hybrid's own step, which is used here. That step is calculated in our DFT code, and is taken to be the same in VASP."}, "notes": ["Charges from +1 to −1 were calculated, in a supercell of 48 atoms whose images lie 10.5 Å apart. There, at one mean-value k-point, away from Γ, VASP relaxed ten defect structures with PBEsol, and then, with r²SCAN, the best at each charge that the defect held. A relaxation stops, often at its first step in the second functional, once it is predicted to gain under 4 meV more in the first or 8 meV in the second, and that gain is counted. One that runs out of steps may have up to 50 meV left. The size correction (after Kumagai and Oba) uses a static permittivity of 16.1 to 19.3 by axis, from our DFT code's perturbation theory with r²SCAN. That functional gives this crystal next to no gap, so the permittivity is a rough one, from a coarse k-mesh that avoids the points of high symmetry, and with the response to a field in HSE06.", "Only the nearest neighbours are listed, so longer bonds may be left out."], "caution": "The crystal's structure or ground state is in some doubt; see the notes after the results.", "values": {"host_band_gap_eV": 0.41, "stable_charges": [0, -1], "transition_levels": [{"charges": "0/-1", "above_valence_band_eV": 0.2, "below_conduction_band_eV": 0.22}]}, "structure": {"cell": {"a": 4.01, "c": 7.895}, "sites": [["Ca", "2a", 0, 0, 0], ["Cu", "2c", "1/3", "2/3", 0.25], ["P", "2d", "1/3", "2/3", 0.75]], "relaxed_in": "r²SCAN", "starting_structure": "a calculated one from the Materials Project"}, "ground_state": {"method": "r²SCAN", "program": "our DFT code", "energy_above_hull_meV_per_atom": 0, "magnetic_order": "none"}, "notes_on_the_results": {"notes": ["VASP then ran HSE06 on three of the defect's structures and on the perfect cell, with the atoms held. Those are the states that were stable in r²SCAN or might become so, and the hybrid hasn't tested any other charge. The valence-band top is the perfect cell's highest level, moved by HSE06's own step from its k-point to the true top, and the gap of 0.4 eV is HSE06's by our DFT code. The step from the perfect cell's highest filled level to the valence-band top is 0.69 eV, by two HSE06 runs in our DFT code on r²SCAN's structures: the perfect supercell at its one k-point, and the crystal's own cell on a k-mesh. Having only one k-point shifts that level, usually downwards through the exact exchange, and counting the step from it cancels that error.", "As the Fermi level rises through the gap, the defect's charge goes from 0 to −1. (0/−1) lies 0.20 eV above the valence-band top and 0.22 eV below the conduction-band bottom. No positive state was found to be stable in the gap (though the crossing (+1/0) lies only 0.07 eV inside the valence band).", "Counting from the valence-band top, the study from r²SCAN's energies, in the same gap, has (0/−1) at 0.26 eV.", "At a charge of 0, with one unpaired electron and 55% of the atoms' spin on one O, three Ca and two Cu, it has 3 Ca at 2.20 Å and 1 Cu at 2.28 Å, where P had 3 Cu at 2.32 Å and 6 Ca at 3.04 Å (of which 3 Ca are now 4.25 to 4.30 Å away and 3 Cu are now 2.97 to 3.03 Å away), and lies 1.6 Å off the site. At a charge of −1, it has 1 Cu at 2.14 Å and 3 Ca at 2.17 to 2.20 Å, where P had 3 Cu at 2.32 Å and 6 Ca at 3.04 Å (of which 3 Ca are now 4.38 to 4.44 Å away and 3 Cu are now 2.93 to 3.09 Å away), and lies 1.7 Å off the site.", "The remaining notes are on the crystal's structure and ground state.", "The ground state's bands, in r²SCAN, touch or overlap only slightly, and that functional can close a real gap."]}, "run_times": {"this_property": ["Our DFT code, r²SCAN single point (6 atoms, 108 k-points): 5 s on 4 vCPUs (AMD EPYC).", "Our DFT code, HSE06 single point with band energies (6 atoms, 196 k-points, bands at 2 k-points): 32 s on 16 vCPUs (AMD EPYC).", "Our DFT code, r²SCAN single point with band energies (6 atoms, 196 k-points, bands at 4 k-points): 7 s on 4 vCPUs (AMD EPYC).", "Our DFT code, r²SCAN DFPT permittivity and Born charges with their ground state (6 atoms, 108 k-points): 2.4 min on 4 vCPUs (AMD EPYC).", "Our DFT code, HSE06 DFPT permittivity and Born charges with their ground state (6 atoms, 108 k-points): 12 min on 16 vCPUs (AMD EPYC).", "Our DFT code, r²SCAN DFPT Γ-point phonons with their ground state (6 atoms, 108 k-points): 7.9 min on 4 vCPUs (AMD EPYC).", "pydefect, finite-size charge corrections, 11 runs: 2 to 3 s each on 4 vCPUs, summing to 25 s.", "Our DFT code, HSE06 single point of the perfect supercell for the step to the valence-band top (48 atoms, 1 k-point): 30 s on 16 vCPUs (Intel Xeon).", "Our DFT code, HSE06 single point with band edges for the step to the valence-band top (6 atoms, 196 k-points): 51 s on 16 vCPUs (Intel Xeon).", "Its runs, timed or not, include those on the perfect crystal, and the semilocal search for the defect's structures."]}}